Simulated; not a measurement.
{"formula": "Mg4Ga2Sn3", "space_group": "P-1", "property": "electric field gradients and quadrupole couplings", "method": {"name": "r²SCAN", "program": "dft", "known_error": "In our tests on 74 crystals, 83 quadrupole couplings of various elements lay typically 10% from the measured ones, and within 25% four times in five, though small ones can be far off."}, "notes": ["The gradients are for atoms at rest. Vzz is the tensor's principal value of largest size. A coupling is the size of eQVzz/h, for the isotope's tabulated quadrupole moment Q (Stone, IAEA, INDC(NDS)-0833, 2021). A site's number counts its element's sites in the structure's order.", "Spin–orbit coupling is left out, which can move the gradients at and beside Sn. In our tests it moved some heavy elements' by next to nothing, and Bi's in Bi₂Se₃ by over half.", "The remaining notes are on the crystal's structure and ground state.", "The crystal's structure is within 0.1 Å of space group C2/m.", "r²SCAN puts grey tin, the reference for Sn, about 0.1 eV per atom too far below white tin, the metal (against the real difference in Mehl et al., arXiv:2010.07168). So a metal's formation energy can be about 0.1 eV too high for each Sn atom, as our fit to measured intermetallics also finds, with a wide scatter. That changes its energy above the hull only where elemental Sn is a competing phase."], "caution": "Some of these results are doubtful; see the notes after them.", "values": {"sites": {"Mg1": {"Vzz_1e21_V_per_m2": -0.67, "asymmetry": 0.04, "isotope": "25Mg", "quadrupole_coupling_size_MHz": 3.23, "highest_NQR_line_MHz": 0.968}, "Mg2": {"Vzz_1e21_V_per_m2": -0.17, "asymmetry": 0.45, "isotope": "25Mg", "quadrupole_coupling_size_MHz": 0.8, "highest_NQR_line_MHz": 0.231}, "Ga": {"Vzz_1e21_V_per_m2": -3.78, "asymmetry": 0.48, "Vzz_axis": "at 45° to its shortest bond (to Mg)", "isotope": "69Ga", "quadrupole_coupling_size_MHz": 15.6, "highest_NQR_line_MHz": 8.11}, "Sn1": {"Vzz_1e21_V_per_m2": 4.8, "asymmetry": 0.45}, "Sn2": {"Vzz_1e21_V_per_m2": -11.9, "asymmetry": 0.2}}}, "structure": {"cell": {"a": 5.274, "b": 5.288, "c": 9.804, "alpha": 89.6, "beta": 89.75, "gamma": 48.25}, "sites": [["Mg", "2i", 0.0806, 0.0827, 0.6834], ["Mg", "2i", 0.3056, 0.3055, 0.1045], ["Ga", "2i", 0.3919, 0.3921, 0.8055], ["Sn", "1a", 0, 0, 0], ["Sn", "2i", 0.2068, 0.2083, 0.3966]], "relaxed_in": "r²SCAN", "starting_structure": "a calculated one from the Alexandria database"}, "ground_state": {"method": "r²SCAN", "program": "dft", "energy_above_hull_meV_per_atom": 116, "magnetic_order": "none"}, "notes_on_the_results": {"notes": ["By Löwdin's projections, Ga's p orbital along the axis of Vzz holds 1.11 electrons, and the two across it 0.77 each on average. These counts move charge from anions to cations, so they compare only between sites with like neighbours, and to about 0.03 electron. In our tests such counts followed large changes of a gradient, but not always those of about 10%.", "At Mg1, Mg2, Sn1 and Sn2, a coarser mesh of k-points may change the gradient by up to a quarter, or by 0.04 × 10²¹ V/m² where it is small.", "The remaining notes are on the crystal's structure and ground state.", "The crystal's relaxation moved far from the starting structure."]}, "run_times": {"this_property": ["r²SCAN single point with electric field gradients, 2 runs (9 atoms): 28 s (1,080 k-points) and 47 s (2,128 k-points) on 16 vCPUs (AMD EPYC).", "r²SCAN single point (9 atoms, 480 k-points): 19 s on 16 vCPUs (AMD EPYC).", "Together these used 25 vCPU-minutes."]}}